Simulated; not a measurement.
{"formula": "Hf2CoAl3", "space_group": "P6_3/mmc", "property": "electric field gradients and quadrupole couplings", "method": {"name": "r²SCAN", "program": "dft", "known_error": "In our tests on 74 crystals, none a known magnet or with a U, 83 quadrupole couplings lay typically 10% from the measured ones, but small ones can be far off, and in four salts with nearly degenerate d orbitals Fe's Mössbauer splittings were mostly 1.6 to 3 times too large."}, "notes": ["The gradients are for atoms at rest. Vzz is the tensor's principal value of largest size. A coupling is the size of eQVzz/h, for the isotope's tabulated quadrupole moment Q (Stone, IAEA, INDC(NDS)-0833, 2021).", "Spin–orbit coupling is left out, which can move the gradients at and beside Hf. In our tests it moved some heavy elements' by next to nothing, and Bi's in Bi₂Se₃ by over half.", "The gradients are those of the magnetic state, whose order, uneven filling of the orbitals or slight distortion can give a site a gradient or an asymmetry that the structure's symmetry forbids. Where it makes a site's atoms differ, the largest is given. An NQR line leaves out the hyperfine field of that order, which would split it.", "The remaining notes are on the crystal's structure and ground state.", "r²SCAN can give a metal moments that are too large, or that the real one lacks, and can choose the wrong order."], "caution": "Some of these results are doubtful; see the notes after them.", "structure": {"cell": {"a": 5.2, "c": 8.257}, "sites": [["Hf", "4f", "1/3", "2/3", 0.0607], ["Co", "2a", 0, 0, 0], ["Al", "6h", 0.8338, 0.6676, 0.25]], "relaxed_in": "r²SCAN", "starting_structure": "a calculated one from the Materials Project"}, "values": {"sites": {"Hf": {"Vzz_1e21_V_per_m2": 0.67, "asymmetry": 0.0, "isotope": "177Hf", "quadrupole_coupling_size_MHz": 54.4, "highest_NQR_line_MHz": 11.7}, "Co": {"Vzz_1e21_V_per_m2": 2.67, "asymmetry": 0.0, "isotope": "59Co", "quadrupole_coupling_size_MHz": 27.1, "highest_NQR_line_MHz": 5.8}, "Al": {"Vzz_1e21_V_per_m2": -1.38, "asymmetry": 0.35, "Vzz_axis": "along c", "isotope": "27Al", "quadrupole_coupling_size_MHz": 4.9, "highest_NQR_line_MHz": 1.44}}}, "ground_state": {"method": "r²SCAN", "program": "dft", "energy_above_hull_meV_per_atom": 0, "magnetic_order": "ferromagnetic"}, "notes_on_the_results": {"notes": ["By Löwdin's projections, Al's p orbital along the axis of Vzz holds 0.96 electrons, and the two across it 0.77 each on average. These counts move charge from anions to cations, so they compare only between sites with like neighbours, and to about 0.03 electron. In our tests an imbalance of under 0.2 electron followed the gradient poorly.", "At Hf and Co, a coarser mesh of k-points may change the gradient by up to a quarter, or by 0.04 × 10²¹ V/m² where it is small."]}, "run_times": {"this_property": ["r²SCAN single point with electric field gradients, 2 runs (12 atoms, spin-polarised): 19 s (600 k-points) and 29 s (1,152 k-points) on 16 vCPUs (AMD EPYC).", "r²SCAN single point (12 atoms, 600 k-points, spin-polarised): 27 s on 16 vCPUs (AMD EPYC).", "Together these used 20 vCPU-minutes."]}}